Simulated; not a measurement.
{"formula": "BaMoO3", "space_group": "P4/mmm", "property": "core-level binding energy in X-ray photoemission", "of": {"line": "O 1s"}, "method": {"name": "r²SCAN+U (U = 2.7 eV on Mo) without the valence electrons' spin–orbit coupling, with a core electron lifted to the Fermi level on one atom in a supercell of 40 atoms, and the valence electrons relaxed (ΔSCF)", "program": "dft", "known_error": "We have set no line with a U against a measurement. Without one, r²SCAN's own energies in crystals with a gap were usually too high, by up to 1.3 eV for a 1s line and 3.8 for others."}, "notes": ["The spins were started in the crystal's antiferromagnetic order.", "The energies are the calculation's own, with no measured line to set their scale. In the supercell, the DFT code's search for a lower state of the electrons was off. Satellites, vibrations and surfaces are left out.", "The remaining notes are on the crystal's structure and ground state.", "r²SCAN+U can choose the wrong magnetic order, or give one to a crystal that really has none.", "With a U, an order of the d orbitals can distort a crystal far more than it really does."], "caution": "Some of these results are doubtful; see the notes after them.", "structure": {"cell": {"a": 4.135, "c": 3.965}, "sites": [["Ba", "1a", 0, 0, 0], ["Mo", "1d", 0.5, 0.5, 0.5], ["O", "1c", 0.5, 0.5, 0], ["O", "2e", 0, 0.5, 0.5]], "relaxed_in": "r²SCAN+U (U = 2.7 eV on Mo)", "starting_structure": "a calculated one from the Materials Project"}, "values": {"binding_energy_from_the_fermi_level_eV": null, "counted_from": "the Fermi level"}, "ground_state": {"method": "r²SCAN+U", "program": "dft", "energy_above_hull_meV_per_atom": 20, "magnetic_order": "antiferromagnetic"}, "notes_on_the_results": {"notes": ["A magnetic oxide or halide that has no gap here may be a false metal, whose orbitals can rearrange throughout the supercell once the hole lowers the symmetry, and so make the hole too cheap. A check of that in a cell of another size gave no result, so these numbers aren't counted as this crystal's values.", "These are the figures that aren't counted. O1 529.42 eV and O2 528.80 eV. Their mean over the atoms is 529.01 eV.", "The remaining notes are on the crystal's structure and ground state.", "The crystal's relaxation began in space group Pm-3m with 5 atoms in the primitive cell, and didn't keep that symmetry.", "The crystal lies 20 meV per atom above another structure of this formula, one built by analogy with a form of SrMoO₃, in space group P4/mmm too but with its atoms arranged differently.", "Against the structure on which the magnetic orders were first compared, the lowest one's relaxation strains the crystal by up to 3.0%.", "The Mo ions lie on a symmetry axis and, by a rough count from the net moment, may have their d level partly filled. Uniform strains that split it led to no clearly lower state, but only parallel spins, which gained nothing by it, were started from a Jahn–Teller distortion that alternates from ion to ion. So r²SCAN+U could have missed a gap that needs such a distortion, or an order of the orbitals or charges.", "The crystal comes out as a metal with its U, which suits insulators: a U favours moments, and an order of charges or orbitals that would open a gap can be missed."]}, "run_times": {"this_property": ["r²SCAN+U single point (10 atoms, 300 k-points, spin-polarised): 12 s on 4 vCPUs (AMD EPYC).", "r²SCAN+U ΔSCF core-level binding energy from a ground state and a core-hole run, 3 runs (spin-polarised): from 29 s (20 atoms, 5×5×5 k-mesh) to 3.9 min (40 atoms, 75 k-points) on 16 vCPUs (AMD EPYC), summing to 5.7 min.", "r²SCAN single point (10 atoms, 300 k-points, spin-polarised): 29 s on 4 vCPUs (AMD EPYC).", "r²SCAN ΔSCF core-level binding energy from a ground state and a core-hole run, 2 runs (40 atoms, 75 k-points, spin-polarised): 71 s to 3.2 min each on 16 vCPUs (AMD EPYC).", "Together these used 2.7 vCPU-hours."]}}